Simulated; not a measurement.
{"formula": "Tb4CoCd", "space_group": "F-43m", "property": "electric field gradients and quadrupole couplings", "method": {"name": "r²SCAN", "program": "our DFT code", "known_error": "In our tests on 74 crystals, 83 quadrupole couplings of various elements lay typically 10% from the measured ones, and within 25% four times in five, though small ones can be far off."}, "notes": ["The gradients are for atoms at rest. Vzz is the tensor's principal value of largest size. A coupling is the size of eQVzz/h, for the isotope's tabulated quadrupole moment Q (Stone, IAEA, INDC(NDS)-0833, 2021). A site's number counts its element's sites in the structure's order.", "In our tests on five metals of lanthanides with 4f in the core, each relaxed in both codes, our DFT code's and VASP's gradients at atoms other than the lanthanide and Pt differed by up to a quarter, and small ones and their asymmetries by more.", "Any hyperfine field from the 4f moments of Tb is left out.", "The remaining notes are on the crystal's structure and ground state.", "Tb is calculated as trivalent, with its 4f electrons held in the core, so their moment and levels are left out. Its PAW file is pslibrary's, regenerated with an added f projector that was set by agreement with VASP."], "caution": "Some of these results are doubtful; see the notes after them.", "values": {"sites": {"Tb1": {"Vzz_1e21_V_per_m2": null}, "Tb2": {"Vzz_1e21_V_per_m2": null}, "Tb3": {"Vzz_1e21_V_per_m2": null}, "Co": {"Vzz_1e21_V_per_m2": 5.75, "asymmetry": 0.0, "Vzz_axis": "along ⟨111⟩", "isotope": "59Co", "quadrupole_coupling_size_MHz": 58.4, "highest_NQR_line_MHz": 12.5}, "Cd": {"Vzz_1e21_V_per_m2": 0.69, "asymmetry": 0.0}}}, "structure": {"cell": {"a": 13.395}, "sites": [["Tb", "16e", 0.0965, 0.0965, 0.0965], ["Tb", "24f", 0.3109, 0, 0], ["Tb", "24g", 0.5613, 0.25, 0.25], ["Co", "16e", 0.8905, 0.8905, 0.8905], ["Cd", "16e", 0.3297, 0.3297, 0.3297]], "relaxed_in": "r²SCAN", "starting_structure": "a calculated one from the Materials Project"}, "ground_state": {"method": "r²SCAN", "program": "our DFT code", "energy_above_hull_meV_per_atom": 0, "magnetic_order_without_4f_moments": "none"}, "notes_on_the_results": {"notes": ["In 10²¹ V/m², Vzz comes out as −8.29 (asymmetry 0.00) at Tb1, −1.23 (asymmetry 0.23) at Tb2 and −5.43 (asymmetry 0.54) at Tb3. That isn't given as a value, since the 4f electrons are frozen as a round shell, which leaves out their own gradient.", "Among the atoms of Co, Vzz lies along 4 different directions.", "By Löwdin's projections, Co's d orbitals hold 8.00 electrons, and dxy + dx²−y² − (dxz + dyz)/2 − dz² is −0.01, with z along the axis of Vzz. These counts move charge from anions to cations, so they compare only between sites with like neighbours, and to about 0.03 electron. A positive imbalance makes Vzz more positive, but uneven p orbitals, which aren't counted, often outweigh it.", "At Cd, a coarser mesh of k-points may change the gradient by up to a quarter, or by 0.04 × 10²¹ V/m² where it is small."]}, "run_times": {"this_property": ["Our DFT code, r²SCAN single point with electric field gradients, 2 runs (24 atoms): 25 s (6×6×6 k-mesh) and 50 s (7×7×7 k-mesh) on 16 vCPUs (AMD EPYC).", "Our DFT code, r²SCAN single point (24 atoms, 6×6×6 k-mesh): 46 s on 16 vCPUs (AMD EPYC).", "Together these used 32 vCPU-minutes."]}}